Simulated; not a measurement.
{"formula": "Al2MoO6", "space_group": "P4_2/mnm", "property": "point defect", "of": {"defect": "Cl on O's site", "site": ["O", "8j", 0.3019, 0.3019, 0.3338]}, "method": {"name": "r²SCAN supercell at one k-point, searched from several starting structures in PBEsol, relaxed in VASP, given its energies by single points in our DFT code, corrected for its size, and set against HSE06's band edges", "program": "VASP 6.6.1 for the supercells' structures, with our DFT code for their energies, our DFT code for the band edges and the permittivity, and pydefect 0.10.1 for the correction", "known_error": "Twenty donors' levels were 0.15 eV from measured ones on average, but the seven deeper than 0.1 eV were 0.4 off and the worst 1.4; formation energies were 0.5 eV off for Schottky and Frenkel pairs, nearly all in halides, and a like calculation of neutral oxygen vacancies was 0.8 eV off. All those tests but the oxygen vacancies' had VASP's energies for the supercells, and not our DFT code's. The cells weren't relaxed again in our DFT code, which would usually change the energies only slightly."}, "notes": ["Only the nearest neighbours are listed, so longer bonds may be left out.", "The remaining notes are on the crystal's structure and ground state.", "The gap in r²SCAN is typically 20 to 30% too narrow, by our tests."], "caution": "Some of these results are doubtful; see the notes after them.", "values": {"host_band_gap_eV": 2.21, "stable_charges": [1], "further_charges_may_be_stable": true, "transition_levels": [], "formation_energy_with_fermi_level_at_valence_band_top_eV": {"+1": 0.51}, "formation_energy_with_fermi_level_in_mid_gap_eV": 1.61, "growth_for_these_energies": {"favours_the_defect": "most", "chemical_potentials_from_elements_at_0_K_eV": {"Cl": -1.2, "O": -2.06}, "in_equilibrium_with": ["the phases into which the crystal would decompose, in its place", "Cl₂ gas at 1000 K and 1 bar", "solid Al₂O₃ from the Materials Project", "solid Al₂Mo₃O₁₂ from the Materials Project", "solid Mo₄O₁₁ from OQMD"]}}, "structure": {"cell": {"a": 4.487, "c": 8.572}, "sites": [["Al", "4e", 0, 0, 0.336], ["Mo", "2a", 0, 0, 0], ["O", "4f", 0.305, 0.305, 0], ["O", "8j", 0.3019, 0.3019, 0.3338]], "relaxed_in": "r²SCAN", "starting_structure": "a calculated one from the Alexandria database"}, "ground_state": {"method": "r²SCAN", "program": "our DFT code", "energy_above_hull_meV_per_atom": 60, "magnetic_order": "none"}, "notes_on_the_results": {"notes": ["Charges from +1 to −1 were calculated, in a supercell of 90 atoms whose images lie 9.7 Å apart. There, at one mean-value k-point, away from Γ, VASP relaxed eleven defect structures with PBEsol, and then, with r²SCAN, the best at each charge that the defect held. A relaxation stops, often at its first step in the second functional, once it is predicted to gain under 4 meV more in the first or 8 meV in the second, and that gain is counted. One that runs out of steps may have up to 50 meV left. The size correction (after Kumagai and Oba) uses a static permittivity of 25. Of two sites it is on the one that is lowest at a charge of +1, by 0.34 eV in PBEsol. Its other charges were started only there, and on another site its levels may differ.", "Aligned by the mean electrostatic potential, HSE06's valence-band top lies 0.77 eV below r²SCAN's, and its conduction-band bottom 0.22 eV above r²SCAN's, whose gap is 1.22 eV with the supercell's settings. Unless it is said below, a deep level stays put while those edges move, so its depth changes by that edge's shift.", "The formation energies and levels are from single points in our DFT code with r²SCAN, at the same k-point, on the structures that VASP relaxed: the perfect cell's and the defect's at a charge of +1, and also as the trapped electron distorts it. The elements' energies are our DFT code's too, as the chemical potentials are. The structures, the spins, the orbitals that decide which states count and the relaxation that follows a capture are VASP's. So are r²SCAN's own gap and band edges above, and the energy by which the perfect crystal traps a carrier, which therefore compares only roughly with the energies here.", "It isn't known whether the defect can turn negative.", "At a charge of +1, it has 2 Al at 2.16 to 2.18 Å, 1 Mo at 2.37 Å and 1 O at 2.61 Å, where O had 1 Mo at 1.90 Å, 2 Al at 1.92 Å and 1 O at 2.51 Å. At a charge of 0 the defect has the localised electron. 72% of its orbital is on one Mo. The Mo's 5 bonds to O, of 1.78 to 1.92 Å, lengthen by between 0.00 and 0.10 Å, and its bond to Cl, of 2.37 Å, shortens by 0.06 Å.", "These energies put the crystal 60 meV per atom above its competing phases of other formulas, so it is taken as level with them, which narrows the chemical potentials' range or fixes them.", "The following capture's numbers are only for information, and aren't settled, since the energy of one of its two charges isn't. At a charge of 0 the defect can capture a hole from the valence-band top, which frees 1.89 eV. The atoms then move, by 1.8 amu^½ Å in mass-weighted distance, and give 0.86 eV to phonons, so the emission peaks at 1.03 eV. Of that relaxation, 0.28 eV is the correction for the cell's size, mostly for the ions' polarisation beyond it. The motion and its forces are only those within the cell. By the forces that set off that motion, the phonons' mean energy is 73 meV, and so the Huang–Rhys factor is 12. That makes the band 0.59 eV wide at half its height in the cold, and 0.62 eV at 300 K. The two states' parabolas cross 0.31 eV up, which is the classical barrier to capture without light. Any error in HSE06's gap passes into these energies.", "At a charge of −1 the extra electrons spread widely from each of the search's usual starting structures that settled in PBEsol, whose conduction band lies too low. So four distorted starting structures were relaxed again at a k-point where that band lies 0.28 eV higher. None gave a settled structure with those electrons localised in the gap. A DX centre isn't ruled out.", "An electron traps itself beside it by 0.35 eV, and in the perfect crystal by 0.27 eV, both by VASP, so the defect hardly binds it, and the energy and levels at a charge of 0 aren't counted.", "These numbers aren't settled, and are only for information. With the Fermi level at the valence-band top, the formation energy came out at 2.40 eV at a charge of 0. A localised carrier's energy is from an orbital of the distorted cell without it, and moves with its band edge from r²SCAN to HSE06. Counted from the valence-band top, the runs put the level (+1/0) at 1.89 eV.", "Cl₂ and O₂ are taken as no richer than at 1000 K and 1 bar, and all else is at 0 K. No growth is in equilibrium with so unstable a crystal. Its own atoms' chemical potentials are on average 0.06 eV higher than those that are used, and one element's may be many times that, which would shift the formation energies, but not the levels. The supercell's shape and volume were held, and the strain around this Cl reaches its images, so the formation energies may be too high or too low."]}, "run_times": {"this_property": ["Our DFT code, r²SCAN single point, 4 runs: from 9 s (18 atoms, 75 k-points) to 45 s (90 atoms, 1 k-point, charged cell) on 4 vCPUs, summing to 2.1 min.", "Our DFT code, HSE06 single point (18 atoms, 108 k-points): 31 s on 16 vCPUs (AMD EPYC).", "Our DFT code, r²SCAN single point with band energies (18 atoms, 128 k-points, bands at 4 k-points): 13 s on 4 vCPUs (Intel Xeon Platinum 8375C).", "Our DFT code, r²SCAN DFPT Γ-point phonons, permittivity and Born charges with their ground state (18 atoms, 128 k-points, further k-points of its own for the field's response): 5 s on one H100 GPU.", "pydefect, finite-size charge corrections, 14 runs: 2 to 3 s each on 4 vCPUs, summing to 31 s.", "Our DFT code, r²SCAN single point with band energies (18 atoms, 128 k-points, bands at 15 k-points): 16 s on 4 vCPUs (Intel Xeon).", "Its runs, timed or not, include those on the perfect crystal, and any on an element, but not those behind its hull of competing phases."]}}